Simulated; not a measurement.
{"formula": "UNBr", "space_group": "R-3m", "property": "magnetic ground state among collinear orders", "method": {"name": "r²SCAN+rVV10", "program": "dft", "known_error": "On compounds of Ce, Yb and the actinides in our tests, it told rightly whether a magnet has a net moment or is an antiferromagnet in 29 of 41, and gave moments to 30 of 43 that have no magnetic order. Its competing phases and elements may have used any of our builds. Put on one zero, their energies agreed within 0.13 meV per atom in nine of ten, but about one magnetic run in fifty ended in another state."}, "notes": ["The moments are spins alone, and a site's is that within a sphere whose radius is about 0.4 of its atom's shortest bond.", "The values with spin–orbit coupling rest on a further run, with no atom moved and the spins started along c. All the others leave it out. A small change in an actinide's spin doesn't show that the coupling matters little.", "The polarisation is averaged over about 0.1 eV.", "A partly filled 5f shell has several states in r²SCAN, and a calculation can end in one that is up to 0.1 eV per atom above the lowest, with another gap and another ranking of the magnetic orders. In our tests against measurement, r²SCAN bound U₂N₃ too strongly, by 0.12 to 0.15 eV per atom, though it had UN's formation energy right.", "The moments on uranium are the spins alone, without the orbital moment, which opposes the spin and is usually as large or larger. The real moments on uranium, and their order, may be quite different, or they may vanish.", "r²SCAN+rVV10 can give a metal moments that are too large, or that the real one lacks, and can choose the wrong order."], "caution": "Some of these results are doubtful; see the notes after them.", "structure": {"cell": {"a": 3.827, "c": 30.293}, "sites": [["U", "6c", 0, 0, 0.1199], ["N", "6c", 0, 0, 0.196], ["Br", "6c", 0, 0, 0.3848]], "relaxed_in": "r²SCAN+rVV10", "starting_structure": "a calculated one from the Open Quantum Materials Database"}, "values": {"magnetic_order": "ferromagnetic", "kind_of_order_is_decided_in_this_method": false, "net_moment_μB_per_formula_unit": 2.0, "magnetisation_T": 0.36, "site_moments_μB": {"U": 1.59, "N": -0.12}, "spin_polarisation_at_fermi_level_percent": 100, "whole_band_gap_of_the_insulating_spin_eV": 2.36, "with_spin_orbit": {"sizes_of_spin_moments_μB": {"U": 1.45}, "net_spin_moment_μB_per_formula_unit": 1.87}, "without_it_on_the_same_k_points": {"sizes_of_spin_moments_μB": {"U": 1.59}, "net_spin_moment_μB_per_formula_unit": 2.0}, "list_of_orders": [{"order": "parallel spins", "energy_meV_per_magnetic_atom": 0}, {"order": "spins opposed in none of the U–U pairs at 3.59 Å and all at 7.26 Å", "energy_meV_per_magnetic_atom": 0.2}, {"order": "spins opposed in 1/6 of the U–U pairs at 3.59 Å and half at 7.26 Å", "energy_meV_per_magnetic_atom": 43}, {"order": "spins opposed in 1/3 of the U–U pairs at 3.59 Å and none at 7.26 Å", "energy_meV_per_magnetic_atom": 79}, {"order": "spins opposed in all of the U–U pairs at 3.59 Å and none at 7.26 Å", "energy_meV_per_magnetic_atom": 139}]}, "ground_state": {"method": "r²SCAN+rVV10", "program": "dft", "energy_above_hull_meV_per_atom": 25}, "notes_on_the_results": {"notes": ["By their coarse meshes of k-points, the list's energies can be several meV off.", "The crystal lies 25 meV per atom above another structure of this formula, one from our own calculations in space group Cmme.", "Another structure of this formula, a measured one (COD 1537497) in space group P4/nmm, lies 22 meV per atom below the crystal.", "The magnetic order is undecided, since the lowest states are too close to rank with confidence. One of them has opposed spins and no net moment, and the values are for another.", "This is the lowest state found from 14 collinear starts. The list's distances and energies, per U, are from rougher runs with fewer k-points, on the structure relaxed from parallel spins. With the two compared states relaxed and with the full k-points, the best other state lies 0.2 meV per U higher. The list leaves out further states, from +79 up.", "It is a half-metal, with its gap in the minority spin. r²SCAN puts the filled 5f levels of uranium too high and the empty ones too low, which can close a gap, and then makes its magnetic order and spin polarisation unreliable. Such salts are usually insulators, so the real crystal may well have a gap."]}}